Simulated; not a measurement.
{"formula": "VFe4Ir15", "space_group": "P4/mmm", "property": "electric field gradients and quadrupole couplings", "method": {"name": "r²SCAN", "program": "dft", "known_error": "These runs use the DFT code's usual PAW data, as the ground state did."}, "notes": ["The gradients are for atoms at rest. Vzz is the tensor's principal value of largest size. A coupling is the size of eQVzz/h, for the isotope's tabulated quadrupole moment Q (Stone, IAEA, INDC(NDS)-0833, 2021). A site's number counts its element's sites in the structure's order.", "Spin–orbit coupling is left out, which can move the gradients at and beside Ir. In our tests it moved some heavy elements' by next to nothing, and Bi's in Bi₂Se₃ by over half.", "The remaining notes are on the crystal's structure and ground state.", "r²SCAN puts the magnetic metals Cr, Fe and Co too low in energy beside many of their compounds, so one that has been made can seem unstable, most of all where that element is among its competing phases.", "r²SCAN can give a metal moments that are too large, or that the real one lacks, and can choose the wrong order."], "caution": "Some of these results are doubtful; see the notes after them.", "values": {"sites": {"V": {"Vzz_1e21_V_per_m2": -0.28, "asymmetry": 0.81, "isotope": "51V", "quadrupole_coupling_size_MHz": 0.351, "highest_NQR_line_MHz": 0.07}, "Fe1": {"Vzz_1e21_V_per_m2": -0.68, "asymmetry": 0.99}, "Fe2": {"Vzz_1e21_V_per_m2": 0.55, "asymmetry": 0.53}, "Ir1": {"Vzz_1e21_V_per_m2": -7.7, "asymmetry": 0.02, "Vzz_axis": "along c", "isotope": "191Ir", "quadrupole_coupling_size_MHz": 152, "highest_NQR_line_MHz": 75.9}, "Ir2": {"Vzz_1e21_V_per_m2": -6.21, "asymmetry": 0.22, "Vzz_axis": "at right angles to c", "isotope": "191Ir", "quadrupole_coupling_size_MHz": 123, "highest_NQR_line_MHz": 61.8}, "Ir3": {"Vzz_1e21_V_per_m2": -4.02, "asymmetry": 0.48, "Vzz_axis": "along c", "isotope": "191Ir", "quadrupole_coupling_size_MHz": 79.4, "highest_NQR_line_MHz": 41.2}, "Ir4": {"Vzz_1e21_V_per_m2": -5.83, "asymmetry": 0.09, "Vzz_axis": "along c", "isotope": "191Ir", "quadrupole_coupling_size_MHz": 115, "highest_NQR_line_MHz": 57.5}, "Ir5": {"Vzz_1e21_V_per_m2": -5.59, "asymmetry": 0.17, "Vzz_axis": "at right angles to c", "isotope": "191Ir", "quadrupole_coupling_size_MHz": 110, "highest_NQR_line_MHz": 55.4}, "Ir6": {"Vzz_1e21_V_per_m2": -6.41, "asymmetry": 0.24, "Vzz_axis": "at right angles to c", "isotope": "191Ir", "quadrupole_coupling_size_MHz": 126, "highest_NQR_line_MHz": 63.8}}}, "structure": {"cell": {"a": 3.803, "c": 19.075}, "sites": [["V", "1a", 0, 0, 0], ["Fe", "2g", 0, 0, 0.2015], ["Fe", "2g", 0, 0, 0.4001], ["Ir", "1c", 0.5, 0.5, 0], ["Ir", "2e", 0, 0.5, 0.5], ["Ir", "2h", 0.5, 0.5, 0.1995], ["Ir", "2h", 0.5, 0.5, 0.4002], ["Ir", "4i", 0, 0.5, 0.0985], ["Ir", "4i", 0, 0.5, 0.2998]], "relaxed_in": "r²SCAN", "starting_structure": "a calculated one from the Alexandria database"}, "ground_state": {"method": "r²SCAN", "program": "dft", "energy_above_hull_meV_per_atom": 21, "magnetic_order": "antiferromagnetic"}, "notes_on_the_results": {"notes": ["At Ir2, a coarser mesh of k-points changes the gradient by 7%.", "At Ir3, a coarser mesh of k-points changes the gradient by 5%.", "At Ir5, a coarser mesh of k-points changes the gradient by 9%.", "At Ir6, a coarser mesh of k-points changes the gradient by 10%.", "By Löwdin's projections in the DFT code, Ir1's d orbitals hold 7.88 electrons, and dxy + dx²−y² − (dxz + dyz)/2 − dz² is +0.04, with z along the axis of Vzz; Ir2's d orbitals hold 7.95 electrons, and dxy + dx²−y² − (dxz + dyz)/2 − dz² is +0.09, with z along the axis of Vzz; Ir6's d orbitals hold 7.96 electrons, and dxy + dx²−y² − (dxz + dyz)/2 − dz² is +0.07, with z along the axis of Vzz. These counts move charge from anions to cations, so they compare only between sites with like neighbours, and to about 0.03 electron. A positive imbalance makes Vzz more positive, but uneven p orbitals, which aren't counted, often outweigh it.", "The gradient at Ir1, Ir2, Ir3, Ir4, Ir5 and Ir6 is less sure than the known error says.", "At V, Fe1 and Fe2, a coarser mesh of k-points may change the gradient by up to a quarter, or by 0.04 × 10²¹ V/m² where it is small.", "The gradients are those of the magnetic state, whose order, uneven filling of the orbitals or slight distortion can give a site a gradient or an asymmetry that the structure's symmetry forbids. Where it makes a site's atoms differ, the largest is given. Vzz runs from −6.21 to −3.44 at Ir2 and from −6.41 to −5.89 at Ir6. An NQR line leaves out the hyperfine field of that order, which would split it.", "Where the asymmetry is near 1, Vzz's sign and axis say little."]}, "run_times": {"this_property": ["r²SCAN single point with electric field gradients (40 atoms, 180 k-points, spin-polarised): 3.7 min on 16 vCPUs (Intel Xeon).", "r²SCAN single point with electric field gradients on a coarser k-mesh as a check (40 atoms, 108 k-points, spin-polarised): 2.4 min on 16 vCPUs (Intel Xeon).", "r²SCAN single point (40 atoms, 264 k-points, spin-polarised): 9.0 min on 16 vCPUs (Intel Xeon).", "Together these used 4.0 vCPU-hours."]}}